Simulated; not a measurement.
{"formula": "BaAuSF", "space_group": "Cmme", "property": "refractive index and optical absorption", "method": {"name": "r²SCAN by independent particles, moved to HSE06's gap, without excitons, local fields, phonons or spin–orbit coupling", "program": "dft", "known_error": "In our tests on 54 crystals with direct gaps over 1.2 eV, it missed the refractive index measured below the gap by 3% on average, while Abbe numbers were about a quarter too high, and absorption near the edge was often only half the measured."}, "notes": ["If p, d or f levels of Au form a band edge, spin–orbit coupling mixes them, which can shrink the spread between polarisations.", "The onsets share the error of HSE06's gap. In our tests on 150 semiconductors to which it gave 1 to 4 eV, HSE06 missed the measured gap by 0.3 eV on average, and was up to about 1 eV too narrow in ionic ones.", "The remaining notes are on the crystal's structure and ground state.", "In our tests on compounds of Rh, Ir, Pd, Pt or Au with oxygen or a halogen, the gap in r²SCAN was typically 30 to 50% narrower than HSE06's, which may itself be too wide.", "With spin–orbit coupling a gap in r²SCAN is usually too narrow, so it needn't be nearer the real one than the gap without."], "caution": "Some of these results are doubtful; see the notes after them.", "values": {"refractive_index_at_long_wavelengths": 2.32, "electronic_permittivity": 5.4, "refractive_index_at_589_nm": 2.5, "refractive_index_at_589_nm_by_polarisation": {"along a": 2.69, "along b": 2.43, "along c": 2.37}, "birefringence_at_long_wavelengths": 0.177, "birefringence_at_589_nm": 0.323, "abbe_number": null, "onset_of_direct_absorption_at_1_per_μm_eV": 2.39, "onset_above_band_gap_eV": 0.04, "onset_of_direct_absorption_at_10_per_μm_eV": 3.51, "direct_absorption_at_589_nm_per_μm": 0, "efficiency_of_an_ideal_solar_cell_0.5_μm_thick_by_direct_absorption_percent": 14.0}, "structure": {"cell": {"a": 6.247, "b": 6.217, "c": 9.185}, "sites": [["Ba", "4g", 0, 0.25, 0.3389], ["Au", "4e", 0.25, 0.25, 0], ["S", "4g", 0, 0.25, 0.8078], ["F", "4b", 0.25, 0, 0.5]], "relaxed_in": "r²SCAN", "starting_structure": "a guess, made by putting other elements into another crystal's structure, and relaxing or resizing it with learned potentials"}, "ground_state": {"method": "r²SCAN", "program": "dft", "energy_above_hull_meV_per_atom": 0, "magnetic_order": "none"}, "notes_on_the_results": {"notes": ["Every transition is moved up by 0.42 eV, which makes the least direct gap 2.37 eV, as in HSE06. That is also its band gap, to within 0.02 eV.", "The transition across r²SCAN's least direct gap, at Γ, is allowed: its Kane energy 2|p|²/m is 1.77 eV, as a mean over polarisations (5.3 along a, 0.00 along b and 0.00 along c).", "Some polarisation reaches 1 per μm at 2.37 eV, and at 2.97 eV all of them do, a spread of 0.60 eV. By axis, it is first reached at 2.37 eV along a, 2.84 eV along b and 2.97 eV along c.", "Up to 9 eV, the mean ε₂, smoothed, has peaks of 5.6 at 4.1 eV, 7.4 at 5.1 eV, 6.8 at 6.3 eV and 5.8 at 7.6 eV.", "The mean index rises by 0.1730 from 656 to 486 nm, for an Abbe number of 8.7, which doesn't count, since the crystal absorbs at or near those wavelengths.", "Sunlight (AM1.5G) offers 8.2 mA/cm² above the band gap of 2.35 eV, of which a film 500 nm thick on a mirror, with no reflection at its front, absorbs 7.4. With only the radiative loss of a perfect absorber with that gap, a film's efficiency would be 14.0%.", "Spin–orbit coupling, which is left out, narrows the least direct gap by 0.18 eV, and may move the onsets by as much."]}, "run_times": {"this_property": ["HSE06 single point with band energies (8 atoms, 75 k-points, bands at 3 k-points): 19 s on 16 vCPUs (AMD EPYC).", "r²SCAN single point with independent-particle optics, 2 runs (8 atoms, 100 k-points): 12 s (1 k-point for the optics, 24 empty bands) and 1.9 min (44 empty bands) on 4 vCPUs (AMD EPYC).", "Together these used 13 vCPU-minutes."]}}